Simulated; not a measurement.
{"formula": "ZnTe", "space_group": "F-43m", "property": "point defect", "of": {"defect": "interstitial Cr"}, "method": {"name": "HSE06 supercell at one k-point, with the atoms relaxed from where r²SCAN+rVV10 left them after a search in PBEsol, and corrected for its size, with r²SCAN+rVV10's changes of energy in a larger supercell of 128 atoms", "program": "VASP 6.6.1, with our DFT code for the band gap and the permittivities, and pydefect 0.10.1 for the correction", "known_error": "Twelve levels of V to Ni in five semiconductors, none an oxide or halide, lay 0.2 eV too near the valence band on average and up to 0.75; those tests had no larger supercell and no relaxation in the hybrid. This method failed a later check on impurities of many sorts, though it would have passed without the cases in Ge. It missed 11 of 52 measured levels, and we allowed at most a fifth. With each missed one put at a band edge, it was off by 17% of the gap on average, and a guess of mid-gap by 24%. That leaves out 54 more, which it hadn't settled or hadn't been run for. Of the 33 in hosts other than Ge it missed 2, and was off by 9%, against that guess's 24%."}, "notes": ["Charges from +4 to −4 were calculated, in a supercell of 54 atoms whose images lie 12.9 Å apart. There, at one mean-value k-point, away from Γ, VASP relaxed 50 defect structures with PBEsol, and then, with r²SCAN+rVV10, the best at each charge that the defect held. A relaxation stops, often at its first step in the second functional, once it is predicted to gain under 4 meV more in the first or 8 meV in the second, and that gain is counted. One that runs out of steps may have up to 50 meV left. The size correction (after Kumagai and Oba) uses a static permittivity of 10.3.", "Only its likeliest places were calculated, so a lower one may have been missed. Only the nearest neighbours are listed, so longer bonds may be left out.", "The remaining notes are on the crystal's structure and ground state.", "The gap in r²SCAN+rVV10 is typically 20 to 30% too narrow, by our tests.", "With spin–orbit coupling a gap in r²SCAN+rVV10 is usually too narrow, so it needn't be nearer the real one than the gap without."], "caution": "Some of these results are doubtful; see the notes after them.", "values": {"host_band_gap_eV": 2.32, "stable_charges": [2, 1, 0], "further_charges_may_be_stable": true, "transition_levels": [{"charges": "+2/+1", "above_valence_band_eV": 0.18, "below_conduction_band_eV": 2.14}, {"charges": "+1/0", "above_valence_band_eV": null, "below_conduction_band_eV": null}], "capture_of_a_carrier": {"charge_before": 2, "captures": "electron", "zero_phonon_line_eV": 2.14, "relaxation_energy_eV": 0.26, "mean_phonon_energy_meV": 17, "huang_rhys_factor": 15.2, "classical_barrier_to_nonradiative_capture_eV": 3.47, "emission_peak_if_radiative_eV": 1.89, "emission_width_at_300_K_eV": 0.28}}, "structure": {"cell": {"a": 6.082}, "sites": [["Zn", "4a", 0, 0, 0], ["Te", "4c", 0.25, 0.25, 0.25]], "relaxed_in": "r²SCAN+rVV10", "starting_structure": "a measured one from the Crystallography Open Database"}, "ground_state": {"method": "r²SCAN+rVV10", "program": "our DFT code", "energy_above_hull_meV_per_atom": 0, "magnetic_order": "none"}, "notes_on_the_results": {"notes": ["VASP then relaxed the perfect cell and ten of the defect's structures in HSE06, on the same lattice but without dispersion forces. The perfect cell's atoms hardly moved. The valence-band top is the perfect cell's highest level, moved by r²SCAN's step from its k-point to the true top, and the gap of 2.3 eV is HSE06's by our DFT code. These values leave out spin–orbit coupling, which narrows the ground state's gap by 0.28 eV.", "With r²SCAN+rVV10, VASP also relaxed the states that are stable or nearly so in a larger supercell, of 128 atoms whose images lie 17.2 Å apart, and corrected them likewise. That changed their energies by −0.01 eV at +2, −0.01 eV at +1, +0.01 eV at 0, +0.02 eV at −1 and −0.43 eV at −2. HSE06 wasn't run in that cell, and its energies at those charges are given the same changes.", "As the Fermi level rises through the gap, the defect's charge goes from +2 to +1, then 0. (+2/+1) lies 0.18 eV above the valence-band top and 2.14 eV below the conduction-band bottom. (+1/0) isn't settled: at a charge of 0, a further electron may well be held like the one before it, but this method can't show by how much. It isn't known whether the defect can turn negative.", "Counting from the valence-band top, the study from r²SCAN+rVV10's energies, in the same gap, has (+2/+1) at 0.20 eV; (+1/−2) unsettled at 2.26 eV. Not all of that study's levels are settled.", "At a charge of +2, with four unpaired electrons and 95% of the atoms' spin on one Cr, it has 4 Zn at 2.83 Å and 6 Te at 2.91 to 3.14 Å. At a charge of +1, with five unpaired electrons and 96% of the atoms' spin on one Cr, it has 4 Zn at 2.77 Å and 6 Te at 3.02 to 3.08 Å.", "In HSE06 some of the charge is in a band at a charge of +4 and +3, so those are left out.", "The defect's own relaxation in HSE06 gained 0.02 eV at +2, 0.01 eV at +1, 0.02 eV at 0, 0.05 eV at −1, 0.17 eV at −2, 0.05 eV at −3 and 0.32 eV at −4.", "At a charge of +2 the defect can capture an electron from the conduction-band bottom, which frees 2.14 eV. The atoms then move, by 4.3 amu^½ Å in mass-weighted distance, and give 0.26 eV to phonons, so the emission peaks at 1.89 eV. Of that relaxation, 0.05 eV is the correction for the cell's size, mostly for the ions' polarisation beyond it. The motion and its forces are only those within the cell. By the forces that set off that motion, the phonons' mean energy is 17 meV, and so the Huang–Rhys factor is 15. That makes the band 0.15 eV wide at half its height in the cold, and 0.28 eV at 300 K. The two states' parabolas cross 3.5 eV up, which is the classical barrier to capture without light. Any error in HSE06's gap passes into these energies. Stiff modes rule the phonons' mean energy, so the Huang–Rhys factor is a lower bound. This isn't the light of a transition within Cr's own d or f shells, which wasn't calculated. In our one test, HSE06 put the emission of C in GaN 0.6 eV too low.", "Where Cr has a partly filled d or f shell, its levels are less sure, since its starting structures and spins come from semilocal functionals, and a hybrid too can misplace such a shell. That near the valence-band top, and at so high a charge, (+2/+1) may not lie in the gap at all, given the error of the correction for the cell's size.", "These further numbers aren't settled. By HSE06's own states, at +4, +3, +2, +1, 0, −1, −2, −3 and −4, (+1/0) lies 0.37 eV inside the conduction band.", "This defect has no settled list of stable charges in r²SCAN+rVV10 or DD-RSH-CAM, so the functionals aren't compared on those, or on whether it has donor or acceptor levels. The one level that can be compared is (+2/+1): r²SCAN+rVV10, HSE06 and DD-RSH-CAM put it 9%, 8% and 17% of the way up their gaps, and differ by 9% of the gap. Levels that aren't settled in r²SCAN+rVV10, HSE06 or DD-RSH-CAM are left out of this comparison, and the functionals may differ more on those. These results aren't independent: each hybrid starts from r²SCAN+rVV10's structures and spins and tries no other charge, and r²SCAN+rVV10 takes HSE06's band edges.", "Across a series of dopants between the atoms in this crystal, r²SCAN+rVV10 and HSE06 mostly agree on the trend of the levels that both give as values. Among 5 dopants, 12 pairs of those levels have the same charges and lie at least 5% of the gap apart in some functional, and both put 11 of these pairs in the same order. That leaves out any level that one of them doesn't settle, on which they may agree less. DD-RSH-CAM has too few of those levels to be compared."]}, "run_times": {"this_property": ["Our DFT code, r²SCAN single point, 2 runs (2 atoms): 4 s (6×6×6 k-mesh) and 5 s (9×9×9 k-mesh) on 4 vCPUs (AMD EPYC).", "Our DFT code, r²SCAN single point with band energies, 3 runs (2 atoms): from 3 s (6×6×6 k-mesh, bands at 9 k-points) to 4 s (6×6×6 k-mesh, bands at 45 k-points) on 4 vCPUs (AMD EPYC), summing to 10 s.", "Our DFT code, HSE06 single point with band energies (2 atoms, 6×6×6 k-mesh, bands at 3 k-points): 14 s on 16 vCPUs (AMD EPYC).", "Our DFT code, r²SCAN DFPT Γ-point phonons, permittivity and Born charges with their ground state (2 atoms, 7×7×7 k-mesh, further k-points of its own for the field's response): 13 s on 4 vCPUs (AMD EPYC).", "pydefect, finite-size charge corrections, 71 runs: 1 to 4 s each on 4 vCPUs, summing to 2.5 min.", "Its runs, timed or not, include those on the perfect crystal, and the semilocal search for the defect's structures."]}}